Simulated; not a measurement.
{"formula": "Y3ScO6", "space_group": "R-3", "property": "point defect", "of": {"defect": "Mg on Sc's site", "site": ["Sc", "3a", 0, 0, 0]}, "method": {"name": "r²SCAN supercell at one k-point, searched from several starting structures in PBEsol, relaxed in VASP, given its energies by single points in our DFT code, corrected for its size, and set against HSE06's band edges, with VASP's changes of energy in a larger supercell of 180 atoms", "program": "VASP 6.6.1 for the supercells' structures, with our DFT code for their energies, our DFT code for the band edges and the permittivity, and pydefect 0.10.1 for the correction", "known_error": "Twenty-four acceptors' levels were 0.26 eV from measured ones on average, and mostly too deep, and localised holes were up to 0.8 eV too deep; formation energies were 0.5 eV off for Schottky and Frenkel pairs, nearly all in halides, and a like calculation of neutral oxygen vacancies was 0.8 eV off; those tests had no larger supercell, with which 21 acceptors' error fell from 0.22 to 0.16 eV. All those tests but the oxygen vacancies' had VASP's energies for the supercells, and not our DFT code's. The cells weren't relaxed again in our DFT code, which would usually change the energies only slightly. A capture's relaxation and emission peak are more sensitive to that."}, "notes": ["The remaining notes are on the crystal's structure and ground state.", "The gap in r²SCAN is typically 20 to 30% too narrow, by our tests."], "caution": "Some of these results are doubtful; see the notes after them.", "structure": {"cell": {"a": 9.444, "c": 10.956}, "sites": [["Y", "18f", 0.0412, 0.267, 0.2058], ["Sc", "3a", 0, 0, 0], ["Sc", "3b", 0, 0, 0.5], ["O", "18f", 0.0278, 0.1856, 0.8797], ["O", "18f", 0.0274, 0.2092, 0.4033]], "relaxed_in": "r²SCAN", "starting_structure": "a calculated one from the Materials Cloud three-dimensional crystals database, as copied in the data set Massive Atomic Diversity"}, "values": {"host_band_gap_eV": 6.22, "stable_charges": [1, 0, -1], "transition_levels": [{"charges": "+1/0", "above_valence_band_eV": null, "below_conduction_band_eV": null}, {"charges": "0/-1", "above_valence_band_eV": 1.04, "below_conduction_band_eV": 5.17, "kind": "hole localised at the defect"}], "formation_energy_with_fermi_level_at_valence_band_top_eV": {"+1": 1.37, "0": 1.91, "-1": 2.95}, "formation_energy_with_fermi_level_in_mid_gap_eV": -0.16, "growth_for_these_energies": {"favours_the_defect": "most", "chemical_potentials_from_elements_at_0_K_eV": {"Mg": -4.85, "Sc": -8.04}, "in_equilibrium_with": ["O₂ gas at 1000 K and 1 bar", "solid Y₂O₃ from the Materials Project", "solid MgO from the Materials Project"]}, "unpaired_electrons": {"+1": 0, "0": 1, "-1": 0}, "capture_of_a_carrier": {"charge_before": 0, "captures": "electron", "zero_phonon_line_eV": 5.17, "relaxation_energy_eV": 1.13, "mean_phonon_energy_meV": 56, "huang_rhys_factor": 20.4, "classical_barrier_to_nonradiative_capture_eV": 3.6, "emission_peak_if_radiative_eV": 4.04, "emission_width_at_300_K_eV": 0.66}}, "ground_state": {"method": "r²SCAN", "program": "our DFT code", "energy_above_hull_meV_per_atom": 0, "magnetic_order": "none"}, "notes_on_the_results": {"notes": ["Charges from +3 to −1 were calculated, in a supercell of 80 atoms whose images lie 11.0 Å apart. There, at one mean-value k-point, away from Γ, VASP relaxed 40 defect structures with PBEsol, and then, with r²SCAN, the best at each charge that the defect held. A relaxation stops, often at its first step in the second functional, once it is predicted to gain under 4 meV more in the first or 8 meV in the second, and that gain is counted. One that runs out of steps may have up to 50 meV left. The size correction (after Kumagai and Oba) uses a static permittivity of 12.2 to 13.6 by axis. Each of two sites of Sc had its own search through the charges. The numbers here are for the site Sc1, on which the defect costs least in r²SCAN, to within 0.05 eV, at a charge of 0.", "Aligned by the mean electrostatic potential, HSE06's valence-band top lies 0.74 eV below r²SCAN's, and its conduction-band bottom 0.29 eV above r²SCAN's, whose gap is 5.19 eV with the supercell's settings. Unless it is said below, a deep level stays put while those edges move, so its depth changes by that edge's shift.", "The formation energies and levels are from single points in our DFT code with r²SCAN, at the same k-point, on the structures that VASP relaxed: the perfect cell's and the defect's at charges of +2, +1, 0 and −1, and also as the trapped hole distorts it. The elements' energies are our DFT code's too, as the chemical potentials are. The structures, the spins, the orbitals that decide which states count, the changes in the larger supercell and the relaxation that follows a capture are VASP's. So are r²SCAN's own gap and band edges above, and the energy by which the perfect crystal traps a carrier, which therefore compares only roughly with the energies here. Any other structure's energy is VASP's, plus the two codes' difference at the nearest of those charges.", "With r²SCAN, VASP also relaxed the states that are stable or nearly so in a larger supercell, of 180 atoms whose images lie 14.5 Å apart, and corrected them likewise. That changed their energies by −0.01 eV at +1, 0.00 eV at 0 with the hole trapped and −0.01 eV at −1. The results include those changes, while the structures, the relaxation that follows a capture and any other state's energy are the first cell's. Counting from the valence-band top, the first cell alone gave (+1/0) unsettled at 0.52 eV; (0/−1) at 1.06 eV.", "The level (+1/0) isn't settled, since if the localised hole comes out too deep, it comes out too near the valence band. The crossing (+1/−1) doesn't depend on that, and lies 0.79 eV above the valence-band top. At the level (0/−1) the hole is localised on a pair of O that were 2.86 Å apart. Its energy is taken from the orbital that it empties, in the distorted cell with that orbital filled, since r²SCAN would spread it out, and moves with the valence-band top from r²SCAN to HSE06.", "At a charge of −1, it has 6 O at 2.11 Å, where Sc had 6 O at 2.10 Å. At a charge of +1, it has 6 O at 1.99 to 2.11 Å, where Sc had 6 O at 2.10 Å, and one O atom has moved 1.0 Å off its site. At a charge of 0 the defect has the localised hole. It is shared by two O, which close from 2.86 to 2.54 Å and hold 38% and 36% of its orbital.", "At a charge of 0 the defect can capture an electron from the conduction-band bottom, which frees 5.17 eV. The atoms then move, by 2.2 amu^½ Å in mass-weighted distance, and give 1.13 eV to phonons, so the emission peaks at 4.04 eV. Of that relaxation, 0.33 eV is the correction for the cell's size, mostly for the ions' polarisation beyond it. The motion and its forces are only those within the cell. By the forces that set off that motion, the phonons' mean energy is 56 meV, and so the Huang–Rhys factor is 20. That makes the band 0.59 eV wide at half its height in the cold, and 0.66 eV at 300 K. The two states' parabolas cross 3.6 eV up, which is the classical barrier to capture without light. Any error in HSE06's gap passes into these energies. Stiff modes rule the phonons' mean energy, so the Huang–Rhys factor is a lower bound. The electron is taken from its band's edge, though by this method it first traps itself in this crystal, by 0.56 eV, which would lower the zero-phonon line by as much. In our tests in GaN, this method's emission peaks were 0.15 to 0.9 eV too low.", "The levels on the other site are only for information, and are from r²SCAN's energies in the first supercell, counted from HSE06's valence-band top. On Sc2 it costs 0.27 eV more in mid-gap, and has (+2/0) unsettled at 0.55 eV; (0/−1) at 1.06 eV.", "By this method a hole also traps itself in the perfect crystal, by 0.48 eV, so no more than the rest of its depth binds it to the defect.", "These numbers aren't settled, and are only for information. Counted from the valence-band top, the runs put the level (+1/0) at 0.54 eV.", "O₂ is taken as no richer than at 1000 K and 1 bar, and all else is at 0 K. With the Fermi level less than 3.27 eV below the conduction-band bottom its energy is below zero, so it would form until it had pushed the Fermi level back.", "The charge 0 is stable by only 0.25 eV, which is within this method's error, so it may not be stable at all. This Mg has no valence electron left to give once the defect's charge is −1, so at +1 the further holes are on the host's atoms, some of which may have formed a new bond. Only the nearest neighbours are listed, so longer bonds may be left out. An element's sites are numbered in the order in which the structure lists them. HSE06 often makes so wide a gap too narrow, by a few tenths of an eV or, in the widest, by over 2 eV, so levels may lie further from one edge or both than is given, and one just inside the true gap may be missed. The edges' error also passes into the formation energies of charged states, and of those with a shallow or localised carrier."]}, "run_times": {"this_property": ["Our DFT code, r²SCAN single point, 7 runs: from 10 s (20 atoms, 54 k-points) to 2.9 min (80 atoms, 1 k-point, spin-polarised, charged cell) on 4 vCPUs (Intel Xeon), summing to 9.2 min.", "Our DFT code, HSE06 single point with band energies (20 atoms, 3×3×3 k-mesh, bands at 6 k-points): 87 s on 16 vCPUs (AMD EPYC).", "Our DFT code, r²SCAN single point with band energies, 2 runs (20 atoms, 81 k-points): 8 s (bands at 4 k-points) and 17 s (bands at 14 k-points) on 4 vCPUs.", "Our DFT code, r²SCAN DFPT Γ-point phonons, permittivity and Born charges with their ground state (20 atoms, 54 k-points, further k-points of its own for the field's response): 1.7 min on 16 vCPUs (Intel Xeon).", "pydefect, finite-size charge corrections, 56 runs: 2 to 4 s each on 4 vCPUs, summing to 2.3 min.", "Its runs, timed or not, include those on the perfect crystal, and any on an element, but not those behind its hull of competing phases."]}}